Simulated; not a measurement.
{"formula": "La2WO6", "space_group": "P2_12_12_1", "property": "surface energy and band edges", "of": {"face": "(0 1 0)", "termination": "O (out of 3 O), with La (out of LaW) at 0.16 Å, half a plane of O at 0.46 Å, W (out of LaW) at 0.67 Å, 2 O (out of 3 O) at 0.97 Å and O at 1.41 Å beneath it as cut"}, "method": {"name": "r²SCAN on a slab", "program": "dft"}, "notes": ["The cut isn't flat, but goes round some atoms.", "The cut breaks 18.7 La–O (2.46 to 3.25 Å) and 4.2 W–O (1.90 to 1.92 Å) bonds per nm², for the two new faces together.", "The slab is bare and stoichiometric. A learned potential (PET-OMat) chose its cut and starting positions, from which r²SCAN relaxed it, with its middle held.", "The values leave out spin–orbit coupling.", "The remaining notes are on the crystal's structure and ground state.", "In a wide-gap oxide of Ti, V, Nb, Ta, Mo or W, the gap in r²SCAN is typically 0 to 15% below the measured edge of absorption, by our tests."], "caution": "Some of these results are doubtful; see the notes after them.", "values": {"surface_energy_J_per_m2": null, "ionisation_energy_eV": null, "electron_affinity_eV": null}, "structure": {"cell": {"a": 7.517, "b": 10.39, "c": 12.809}, "sites": [["La", "4a", 0.02, 0.2229, 0.4131], ["La", "4a", 0.0676, 0.0844, 0.9154], ["La", "4a", 0.2367, 0.0476, 0.1739], ["La", "4a", 0.2387, 0.5544, 0.3657], ["W", "4a", 0.0353, 0.3778, 0.1308], ["W", "4a", 0.051, 0.7287, 0.819], ["O", "4a", 0.0011, 0.2928, 0.8162], ["O", "4a", 0.0227, 0.5576, 0.7701], ["O", "4a", 0.0256, 0.2033, 0.081], ["O", "4a", 0.0286, 0.9433, 0.0704], ["O", "4a", 0.0496, 0.5451, 0.2069], ["O", "4a", 0.0986, 0.9474, 0.4814], ["O", "4a", 0.1514, 0.2485, 0.6107], ["O", "4a", 0.1746, 0.6571, 0.9351], ["O", "4a", 0.1747, 0.3042, 0.2485], ["O", "4a", 0.1768, 0.8821, 0.8505], ["O", "4a", 0.1788, 0.8518, 0.2943], ["O", "4a", 0.2509, 0.5897, 0.5556]], "relaxed_in": "r²SCAN", "starting_structure": "a calculated one from the Materials Project", "slab": {"atoms": 144, "thickness_A": 20.8, "surface_cell": {"a": 7.52, "b": 12.81, "gamma": 90.0}}}, "ground_state": {"method": "r²SCAN", "program": "dft", "energy_above_hull_meV_per_atom": 7, "magnetic_order": "none"}, "notes_on_the_results": {"notes": ["More than 3.5 Å below the face, neighbouring atoms move 0.5 Å against each other as the slab relaxes, so it may no longer be a piece of this crystal. So its figures are unreliable, and none is given as a value.", "The remaining notes are on the crystal's structure and ground state.", "The crystal lies 7 meV per atom above another structure of this formula, one from the Materials Project in space group P2_12_12_1 too but with its atoms arranged differently."], "on_the_method": {"known_error": "None applies, since it gives no value."}}, "run_times": {"this_property": ["The learned potential PET-OMat, first guess at the structure, which DFT may not use (72 atoms): 13 s on 4 vCPUs (AMD EPYC).", "The learned potential PET-OMat, screening and relaxations of candidate slabs, 5 runs: from 10 s (at most 128 atoms) to 15 min (at most 200 atoms, 6 faces) on 16 vCPUs, summing to 30 min.", "r²SCAN relaxation in a fixed cell (72 atoms, 6 k-points, cell with vacuum, 7 steps): 5.3 min on 4 vCPUs (Intel Xeon Platinum 8259CL).", "r²SCAN relaxation in a fixed cell, 5 runs (cell with vacuum): from 1.8 min (72 atoms, 6 k-points, 7 steps) to 3.9 min (144 atoms, 4 k-points, 10 steps) on 16 vCPUs, summing to 15 min.", "r²SCAN single point, 14 runs: from 13 s (72 atoms, 12 k-points) to 5.9 min (144 atoms, 6 k-points, cell with vacuum) on 16 vCPUs, summing to 29 min.", "r²SCAN single point, 2 runs (144 atoms, 40 k-points, cell with vacuum): 5.9 to 13 min each on 32 vCPUs.", "r²SCAN single point with band energies, 5 runs: from 18 s (72 atoms, 8 k-points, bands at 1 k-point) to 10 min (216 atoms, 4 k-points, bands at 12 k-points, cell with vacuum) on 16 vCPUs (Intel Xeon), summing to 23 min.", "HSE06 single point with band energies (72 atoms, 4 k-points, bands at 5 k-points): 2.7 min on 32 vCPUs (Intel Xeon).", "HSE06 single point, 2 runs (cell with vacuum): 70 s (72 atoms, 4 k-points) and 4.5 min (144 atoms, 2 k-points) on 16 vCPUs.", "Together these used 39 vCPU-hours.", "These runs were for 5 cuts of its faces together."]}}